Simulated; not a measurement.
{"material": "amorphous SiO₂/largely crystalline HfO₂ with an oxide layer of 50% La and 50% Lu, at 10.9×10¹⁴ cations/cm²", "family": "thinner and thicker dipole layers between amorphous silica and largely crystalline hafnia", "design": {"dopant": "La", "codopant": "Lu", "share": 50, "cations": 12}, "added_cations_1e14_per_cm2": {"La": 5.44, "Lu": 5.44}, "method": "Learned potentials made this structure. NEP89 quenched the two films, and PET-MAD relaxed them, and then, with every mass set to 25 u, melted the middle of the stack at 5000 K, held it at 3200 K for 4.5 ps, cooled it to 1400 K in 9 ps and then to 100 K, and relaxed it. r²SCAN at 500 eV (PAW, Γ point, dipole correction) then relaxed it for up to 12 steps, towards 0.12 eV/Å. Atoms tagged 0 stayed where the potentials put them, and those tagged 2 moved as one body. The undoped stacks' and crystalline oxides' values were calculated beforehand in the DFT code, with the same PAW files. A threshold shift is the vacuum step of a blank, which is the same stack with a layer of HfO₂, less this stack's. The blank's layer has as many cations as this one. What HSE06 adds to the blank is taken from a blank with eight. No cell was tested for whether bonds still join the silica to the hafnia.", "check_against_measurements": "At this dose the method failed its check. With La, Al and Y, mean shifts from the blank were 0.37 V off, where predicting no shift gives 0.29, though the three came out in the measured order. From the stack with no layer, which wasn't the check's zero, they were 0.20 V off. The measured values were interpolated or scaled from other doses, and the other elements and quantities are unchecked at this one. Measured with La alone, in other stacks: −55 mV for each 10¹⁴/cm² (Suarez-Segovia et al., IEEE Electron Device Letters), and −0.35 V from a cap of unknown dose (Sato et al., VLSI Symposium 2008). No measured shift was compared for Lu.", "limits": "There is no silicon channel, gate metal or fixed charge, and the layer was put at the interface by hand. The potentials have no explicit long-range electrostatics. PET-MAD's energies favour large dipoles more than r²SCAN's do, so it probably exaggerates differences between layers. The slab's free faces can set its gap. The melt's height is fixed by an assumed volume for each oxide, which the added thickness mostly repeats.", "note": "This is one small glass. Its step scatters from glass to glass by 0.6 to 1.2 V, depending on the layer, so only the mean of many is a prediction. A state's shares are as the DFT code divides it among the atoms, and another division would give other shares.", "zero_of_the_shifts": "The blank only adds HfO₂ to HfO₂, which should shift nothing, yet its vacuum step lies 0.41 ± 0.05 V from that of the stack with no layer, for an unknown cause. So the zero of these shifts is unsure by about that much, and those from the blank were mostly more negative than the measured ones.", "threshold_shift_of_all_cells_V": {"mean": -0.626, "standard_error": 0.07, "cells": 127, "mean_from_the_stack_with_no_layer": -0.213}, "r2SCAN": {"vacuum_step_hafnia_less_silica_eV": 0.226, "slab_gap_eV": 3.479, "highest_filled_state_shares": {"O": 0.8, "Si": 0.0, "Hf": 0.01, "La": 0.07, "Lu": 0.12}, "lowest_empty_state_shares": {"O": 0.58, "Si": 0.08, "Hf": 0.0, "La": 0.24, "Lu": 0.1}, "threshold_shift_V": -2.058, "largest_force_left_eV_per_angstrom": 0.077, "dopants": {"La": {"effective_coordination_number": 4.8, "oxygen_bond_angstrom": 2.384, "share_of_its_oxygens_on_Si": 0.21, "share_of_its_oxygens_on_Hf": 0.54}, "Lu": {"effective_coordination_number": 4.29, "oxygen_bond_angstrom": 2.139, "share_of_its_oxygens_on_Si": 0.33, "share_of_its_oxygens_on_Hf": 0.29}}, "Si_O_Si_bridges": 44, "oxygens_on_one_Si": 8, "O_O_bonds": 0}, "structure_from_the_learned_potentials": {"cell_angstrom": [10.5, 10.5, 31.0], "elements": "O Si O Si O O O Si Si Si Si O O O O O O O Si O O O O O O O O Si Si O O O Si Si Si Si O O O O O Si O Si Si O O Si O O O Si Si Si O O Si O O O O O O O O O O Si Si O O Si O O O Hf Hf O O O O Hf Hf O O Hf O O O Hf Hf O Hf O O O O O O Hf Hf Hf O Hf Hf O O O O O O O O O Hf Hf Hf O O O O Hf Hf O O O Hf O O Hf O Hf Hf O Hf O O O O Hf O O O O La O O Lu O O O La O La O O O Lu La Lu O Lu La O La Lu O O O O O O O Lu", "tags": "000111001000100001110011001000101100001100001110000111111100111110111110122111221122221221111121112222111211111111122221222222111121212122122222111111111111111111111111111111", "positions_angstrom": [[5.39, 8.342, 5.933], [2.246, 3.444, 6.017], [2.34, 6.485, 8.001], [2.591, 8.973, 11.594], [8.905, 5.422, 10.612], [6.715, 8.78, 12.725], [1.194, 2.421, 5.299], [0.856, 8.887, 6.515], [7.72, 4.406, 10.15], [4.861, 2.137, 6.631], [2.404, 6.354, 6.372], [0.125, 1.775, 7.624], [9.602, 9.358, 10.523], [1.341, 10.381, 6.078], [5.27, 7.155, 8.248], [6.27, 3.005, 6.643], [5.158, 4.375, 8.492], [0.582, 4.423, 11.563], [1.838, 1.335, 11.382], [5.314, 6.582, 12.607], [3.773, 2.955, 5.724], [7.704, 4.504, 8.527], [0.675, 0.896, 12.459], [6.471, 1.198, 15.407], [3.962, 6.274, 6.003], [1.108, 8.76, 8.113], [2.439, 8.05, 10.263], [6.443, 4.4, 7.496], [5.823, 9.786, 6.546], [7.312, 9.922, 5.958], [5.546, 2.326, 10.338], [1.628, 7.661, 5.777], [0.983, 5.153, 12.977], [5.977, 5.135, 12.491], [0.986, 2.712, 8.604], [5.941, 8.342, 9.104], [6.418, 5.698, 6.504], [5.719, 9.681, 8.175], [3.488, 3.883, 10.298], [1.232, 8.827, 12.504], [4.353, 1.982, 8.182], [0.433, 1.247, 6.121], [5.031, 0.62, 6.073], [8.786, 10.09, 6.51], [0.425, 9.972, 13.362], [5.244, 8.325, 10.536], [3.851, 8.663, 12.564], [1.553, 7.498, 9.014], [9.752, 8.802, 6.247], [9.444, 0.815, 5.658], [1.853, 4.984, 5.682], [3.312, 3.943, 11.92], [10.466, 5.106, 10.258], [5.351, 8.153, 12.161], [2.748, 0.03, 11.148], [2.616, 2.504, 12.24], [6.896, 1.751, 11.016], [3.36, 2.264, 19.949], [0.121, 3.906, 9.251], [8.699, 10.322, 8.126], [7.543, 8.339, 9.444], [6.442, 5.02, 10.926], [6.609, 1.614, 12.586], [0.431, 6.573, 9.762], [1.466, 1.858, 9.901], [2.088, 3.343, 7.616], [9.177, 2.212, 14.262], [8.388, 9.79, 9.601], [4.58, 3.123, 9.332], [8.021, 2.913, 10.683], [7.421, 0.374, 10.354], [5.295, 6.881, 6.646], [0.918, 5.765, 20.157], [7.901, 0.519, 25.697], [7.573, 9.269, 23.883], [4.838, 5.82, 21.525], [7.529, 0.491, 20.22], [0.929, 7.541, 22.05], [10.342, 0.524, 25.646], [5.044, 9.276, 23.687], [3.659, 7.509, 21.81], [2.179, 4.058, 20.317], [1.21, 4.019, 24.172], [2.65, 4.018, 25.699], [5.091, 7.524, 25.645], [9.047, 5.769, 25.272], [8.939, 0.505, 21.765], [7.901, 4.019, 25.701], [2.324, 2.269, 23.884], [10.057, 2.273, 21.57], [7.517, 7.445, 20.159], [1.747, 0.319, 18.331], [7.434, 3.981, 20.319], [6.216, 0.517, 21.978], [2.651, 0.518, 25.698], [8.707, 5.668, 19.918], [8.909, 7.479, 21.743], [0.972, 0.585, 21.993], [7.573, 2.271, 23.885], [3.795, 5.769, 25.273], [3.796, 9.268, 25.272], [6.46, 4.021, 24.174], [3.436, 5.943, 19.82], [10.013, 5.737, 21.587], [9.973, 9.24, 21.62], [2.323, 9.269, 23.884], [4.71, 6.982, 17.024], [5.242, 3.604, 16.34], [6.183, 4.0, 21.998], [8.908, 3.995, 21.809], [0.852, 2.433, 20.004], [3.704, 4.085, 21.67], [6.142, 2.218, 19.984], [0.954, 4.007, 22.04], [4.814, 2.256, 21.524], [1.21, 0.519, 24.173], [9.047, 2.27, 25.274], [10.342, 4.025, 25.643], [10.296, 2.276, 23.688], [6.177, 9.226, 20.071], [7.902, 7.519, 25.698], [1.211, 7.52, 24.17], [9.046, 9.269, 25.273], [2.651, 7.518, 25.696], [10.295, 9.278, 23.687], [10.294, 5.778, 23.687], [4.817, 9.263, 21.584], [0.869, 9.277, 20.166], [8.724, 2.274, 19.953], [2.147, 7.578, 20.388], [2.323, 5.768, 23.884], [2.228, 0.52, 20.338], [6.46, 7.519, 24.172], [3.706, 0.524, 21.785], [6.46, 0.519, 24.172], [8.789, 9.225, 19.905], [7.573, 5.768, 23.886], [10.342, 7.524, 25.643], [6.21, 7.484, 21.964], [3.796, 2.268, 25.274], [5.046, 2.275, 23.69], [5.091, 4.023, 25.645], [5.092, 0.521, 25.644], [5.044, 5.778, 23.689], [6.67, 5.611, 17.043], [0.884, 10.314, 14.844], [10.346, 6.278, 13.174], [6.377, 2.0, 17.486], [0.76, 4.144, 14.199], [8.881, 4.924, 16.242], [7.113, 4.862, 13.567], [0.195, 9.416, 17.948], [4.78, 3.98, 12.696], [2.869, 2.144, 17.34], [1.684, 7.665, 18.23], [6.159, 5.722, 19.978], [2.595, 5.239, 12.618], [5.042, 2.531, 14.555], [8.868, 7.804, 11.986], [0.931, 2.014, 14.663], [7.438, 0.32, 18.201], [2.984, 6.126, 17.755], [5.469, 9.171, 17.836], [0.47, 2.301, 16.672], [9.972, 3.758, 17.979], [9.05, 4.313, 14.331], [7.452, 3.797, 18.247], [3.081, 2.09, 15.013], [2.054, 4.246, 18.178], [4.679, 0.772, 17.645], [9.348, 9.6, 13.391], [3.444, 9.257, 19.984], [7.312, 7.579, 18.139], [7.846, 0.652, 13.965]]}, "structure_after_r2SCAN": {"cell_angstrom": [10.5, 10.5, 31.0], "elements": "O Si O Si O O O Si Si Si Si O O O O O O O Si O O O O O O O O Si Si O O O Si Si Si Si O O O O O Si O Si Si O O Si O O O Si Si Si O O Si O O O O O O O O O O Si Si O O Si O O O Hf Hf O O O O Hf Hf O O Hf O O O Hf Hf O Hf O O O O O O Hf Hf Hf O Hf Hf O O O O O O O O O Hf Hf Hf O O O O Hf Hf O O O Hf O O Hf O Hf Hf O Hf O O O O Hf O O O O La O O Lu O O O La O La O O O Lu La Lu O Lu La O La Lu O O O O O O O Lu", "tags": "000111001000100001110011001000101100001100001110000111111100111110111110122111221122221221111121112222111211111111122221222222111121212122122222111111111111111111111111111111", "positions_angstrom": [[5.39, 8.342, 5.933], [2.246, 3.444, 6.017], [2.34, 6.485, 8.001], [2.659, 8.967, 11.568], [8.925, 5.417, 10.616], [6.78, 8.652, 12.682], [1.194, 2.421, 5.299], [0.856, 8.887, 6.515], [7.774, 4.367, 10.146], [4.861, 2.137, 6.631], [2.404, 6.354, 6.372], [0.125, 1.775, 7.624], [9.63, 9.312, 10.484], [1.341, 10.381, 6.078], [5.27, 7.155, 8.248], [6.27, 3.005, 6.643], [5.158, 4.375, 8.492], [0.594, 4.436, 11.589], [1.885, 1.323, 11.338], [5.368, 6.492, 12.605], [3.773, 2.955, 5.724], [7.704, 4.504, 8.527], [0.66, 0.871, 12.302], [6.852, 1.489, 15.486], [3.962, 6.274, 6.003], [1.108, 8.76, 8.113], [2.48, 8.063, 10.223], [6.443, 4.4, 7.496], [5.823, 9.786, 6.546], [7.312, 9.922, 5.958], [5.639, 2.299, 10.309], [1.628, 7.661, 5.777], [1.081, 5.198, 12.962], [6.028, 5.039, 12.545], [0.986, 2.712, 8.604], [5.941, 8.342, 9.104], [6.418, 5.698, 6.504], [5.719, 9.681, 8.175], [3.551, 3.824, 10.326], [1.278, 8.818, 12.436], [4.353, 1.982, 8.182], [0.433, 1.247, 6.121], [5.031, 0.62, 6.073], [8.786, 10.09, 6.51], [0.54, 10.012, 13.294], [5.26, 8.278, 10.535], [3.896, 8.594, 12.55], [1.553, 7.498, 9.014], [9.752, 8.802, 6.247], [9.444, 0.815, 5.658], [1.853, 4.984, 5.682], [3.364, 3.908, 11.941], [10.486, 5.102, 10.274], [5.392, 8.064, 12.154], [2.847, 0.037, 11.156], [2.586, 2.506, 12.257], [6.998, 1.727, 10.989], [3.818, 1.825, 20.015], [0.121, 3.906, 9.251], [8.699, 10.322, 8.126], [7.548, 8.316, 9.398], [6.507, 4.905, 10.988], [6.82, 1.637, 12.567], [0.454, 6.564, 9.774], [1.539, 1.853, 9.856], [2.088, 3.343, 7.616], [9.492, 2.326, 14.187], [8.4, 9.748, 9.587], [4.636, 3.098, 9.343], [8.13, 2.857, 10.578], [7.437, 0.32, 10.337], [5.295, 6.881, 6.646], [1.402, 5.342, 20.278], [8.378, 0.097, 25.799], [8.05, 8.847, 23.985], [5.318, 5.384, 21.622], [7.979, 0.108, 20.338], [1.418, 7.105, 22.152], [10.819, 0.102, 25.748], [5.522, 8.854, 23.789], [4.138, 7.08, 21.886], [2.632, 3.605, 20.425], [1.688, 3.597, 24.274], [3.128, 3.596, 25.801], [5.569, 7.102, 25.747], [9.524, 5.347, 25.374], [9.396, 0.084, 21.886], [8.378, 3.597, 25.803], [2.801, 1.847, 23.986], [10.518, 1.854, 21.681], [7.979, 7.075, 20.318], [2.064, -0.109, 18.407], [7.922, 3.575, 20.451], [6.67, 0.139, 22.077], [3.128, 0.096, 25.8], [9.193, 5.28, 20.017], [9.393, 7.099, 21.845], [1.432, 0.14, 22.075], [8.05, 1.848, 23.987], [4.273, 5.346, 25.375], [4.274, 8.846, 25.374], [6.938, 3.599, 24.276], [3.945, 5.479, 19.893], [10.498, 5.34, 21.701], [10.47, 8.848, 21.733], [2.8, 8.847, 23.986], [5.147, 6.724, 17.14], [5.32, 3.544, 16.776], [6.652, 3.597, 22.096], [9.383, 3.6, 21.92], [1.315, 1.981, 20.119], [4.167, 3.655, 21.768], [6.575, 1.846, 20.083], [1.425, 3.579, 22.141], [5.256, 1.837, 21.63], [1.687, 0.097, 24.275], [9.524, 1.848, 25.376], [10.819, 3.602, 25.744], [10.773, 1.854, 23.79], [6.67, 8.835, 20.249], [8.379, 7.097, 25.8], [1.688, 7.097, 24.272], [9.524, 8.847, 25.375], [3.128, 7.096, 25.798], [10.772, 8.856, 23.789], [10.772, 5.356, 23.789], [5.266, 8.854, 21.702], [1.382, 8.799, 20.282], [9.163, 1.867, 20.098], [2.639, 7.11, 20.474], [2.8, 5.346, 23.986], [2.665, 0.099, 20.404], [6.938, 7.097, 24.274], [4.147, 0.097, 21.867], [6.937, 0.097, 24.274], [9.295, 8.864, 19.98], [8.051, 5.346, 23.988], [10.819, 7.102, 25.745], [6.681, 7.051, 22.074], [4.273, 1.846, 25.376], [5.523, 1.853, 23.792], [5.568, 3.601, 25.747], [5.569, 0.099, 25.746], [5.522, 5.356, 23.791], [7.069, 5.351, 17.366], [1.186, 10.396, 14.677], [10.407, 6.292, 13.185], [6.68, 1.72, 17.679], [0.963, 4.24, 14.228], [9.204, 4.826, 16.328], [7.096, 4.693, 13.69], [0.572, 8.835, 18.131], [4.805, 3.92, 12.744], [3.135, 1.744, 17.394], [2.167, 7.133, 18.317], [6.654, 5.329, 20.065], [2.669, 5.274, 12.516], [5.322, 2.791, 14.818], [8.932, 7.838, 12.032], [1.255, 2.079, 14.617], [7.722, -0.003, 18.317], [3.521, 5.605, 17.812], [5.759, 8.839, 18.05], [0.819, 2.181, 16.626], [10.376, 3.56, 18.043], [9.224, 4.375, 14.378], [7.943, 3.407, 18.353], [3.383, 2.164, 15.04], [2.419, 3.818, 18.315], [5.01, 0.417, 17.537], [9.466, 9.635, 13.448], [3.946, 8.84, 20.028], [7.755, 7.286, 18.317], [8.112, 0.839, 14.002]]}, "run_times": ["melt and quench of 2 cells with the learned potential PET-MAD, 64 runs (174 atoms): 2,757 to 5,370 s each on 4 vCPUs (AMD EPYC, Intel Xeon).", "r²SCAN relaxation, 128 runs (174 atoms): 119 to 1,285 s each on 16 vCPUs (AMD EPYC, Intel Xeon).", "HSE06 single point, 3 runs (174 atoms): 583 to 1,109 s each on 16 vCPUs (AMD EPYC, Intel Xeon)."]}